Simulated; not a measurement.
{"formula": "Ra2CoNbO6", "space_group": "I4/mmm", "property": "magnetic ground state among collinear orders", "method": {"name": "r²SCAN+U (U = 2.3 eV on Co)", "program": "dft", "known_error": "On oxides and halides with a U in our tests, it told rightly whether a magnet has a net moment or is an antiferromagnet in 158 of 184, missed measured ordered moments by 0.3 μB on average, and gave an order to 10 of 11 that really have none."}, "notes": ["The moments are spins alone, and a site's is that within a sphere whose radius is about 0.4 of its atom's shortest bond.", "A label such as O2 counts that element's sites, in the structure's order.", "The values with spin–orbit coupling rest on a further run, with no atom moved and the spins started along c. All the others leave it out.", "One compound that might be among its lowest competing phases, Ra₈Co₇O₂₁ (structure by analogy, space group Fdd2, with 72 atoms in its primitive cell), went uncalculated, so the energy above the hull may be too low.", "Nearly all the compounds of Ra from which the hull is built are copies of like elements' compounds, so a missing competing phase is likelier than usual.", "In our tests on oxides, the gap in r²SCAN with a U missed measured ones by 0.5 eV on average, and was about as often too wide as too narrow.", "With a U, an order of the d orbitals can distort a crystal far more than it really does."], "caution": "Some of these results are doubtful; see the notes after them.", "structure": {"cell": {"a": 5.943, "c": 7.928}, "sites": [["Ra", "4d", 0, 0.5, 0.25], ["Co", "2a", 0, 0, 0], ["Nb", "2b", 0, 0, 0.5], ["O", "4e", 0, 0, 0.2379], ["O", "8h", 0.264, 0.264, 0]], "relaxed_in": "r²SCAN+U (U = 2.3 eV on Co)", "starting_structure": "a guess, made by putting other elements into another crystal's structure, with its cell estimated from like compounds, by learned potentials and a fit to DFT's volumes"}, "values": {"magnetic_order": "antiferromagnetic", "kind_of_order_is_decided_in_this_method": false, "net_moment_μB_per_formula_unit": 0.0, "site_moments_μB": {"Co": [2.93, -2.93], "O2": [0.06, -0.06], "O1": [0.2, -0.2]}, "with_spin_orbit": {"sizes_of_spin_moments_μB": {"Co": 2.92, "O": {"from": 0.06, "to": 0.2}}}, "without_it_on_the_same_k_points": {"sizes_of_spin_moments_μB": {"Co": 2.93, "O": {"from": 0.06, "to": 0.2}}}, "list_of_orders": [{"order": "the ground state's order (spins opposed in half of the Co–Co pairs at 5.78 Å and half at 5.94 Å)", "energy_meV_per_magnetic_atom": -21}, {"order": "spins opposed in half of the Co–Co pairs at 5.78 Å and none at 5.94 Å", "energy_meV_per_magnetic_atom": -6.7}, {"order": "parallel spins", "energy_meV_per_magnetic_atom": 0}, {"order": "spins opposed in half of the Co–Co pairs at 5.78 Å and all at 5.94 Å", "energy_meV_per_magnetic_atom": 0.5}, {"order": "spins opposed in all of the Co–Co pairs at 5.78 Å and none at 5.94 Å", "energy_meV_per_magnetic_atom": 2.8}]}, "ground_state": {"method": "r²SCAN+U", "program": "dft", "energy_above_hull_meV_per_atom": 42}, "notes_on_the_results": {"notes": ["By their coarse meshes of k-points, the list's energies can be several meV off.", "The crystal's relaxation began in space group Fm-3m with 10 atoms in the primitive cell, and didn't keep that symmetry.", "Spins are opposed in half of the Co–Co pairs at 5.78 Å and in half at 5.94 Å. The spins form alternating (101) layers, 4.8 Å apart. In the usual cubic axes of the undistorted crystal, they are (111) layers.", "This is the lowest state found from six collinear starts. The list's distances and energies, per Co, are from rougher runs with fewer k-points, on the structure relaxed from parallel spins. With the full k-points, and relaxed only where that promised a gain, this state lies 21 meV per Co below parallel spins. Relaxing this order promised next to no gain, so its structure is the one to which the parallel start relaxed. The list leaves out the state without moments, which lies at +1184.", "The electrons with a U may settle in several states, and this is the lowest that a search found in this cell. The orbitals with a U have less symmetry than the starting structure, and the atoms were free to follow. A run that starts from free atoms' orbitals, with high parallel spins, ends instead in a metal. Before DFT's relaxation, which may have begun from a structure that a learned potential had relaxed, that lies 57 meV per atom above the lowest state that a search of the orbitals finds."]}}